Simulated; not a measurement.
{"formula": "Bi5Nb3O15", "space_group": "Pnc2", "property": "electric field gradients and quadrupole couplings", "method": {"name": "r²SCAN+rVV10", "program": "dft", "known_error": "In our tests on 74 crystals, 83 quadrupole couplings of various elements lay typically 10% from the measured ones, and within 25% four times in five, though small ones can be far off."}, "notes": ["The gradients are for atoms at rest. Vzz is the tensor's principal value of largest size. A coupling is the size of eQVzz/h, for the isotope's tabulated quadrupole moment Q (Stone, IAEA, INDC(NDS)-0833, 2021, and for Bi arXiv:2503.19488). A site's number counts its element's sites in the structure's order. The gradients are calculated with harder PAW data than usual, which can change the gradients at elements other than Bi by about a tenth.", "Spin–orbit coupling is left out, which can move the gradients at and beside Bi. In our tests it moved some heavy elements' by next to nothing, and Bi's in Bi₂Se₃ by over half.", "The remaining notes are on the crystal's structure and ground state.", "A crystal with this formula and space group has been made, but this one began from another, predicted structure, and needn't have the same arrangement of atoms.", "The gap in r²SCAN+rVV10 is typically 20 to 30% too narrow, by our tests."], "values": {"sites": {"Bi1": {"Vzz_1e21_V_per_m2": -81.2, "asymmetry": 0.13, "Vzz_axis": "along c (towards a neighbouring O)", "isotope": "209Bi", "quadrupole_coupling_size_MHz": 828, "highest_NQR_line_MHz": 138}, "Bi2": {"Vzz_1e21_V_per_m2": -33.8, "asymmetry": 0.58, "Vzz_axis": "at 61° to its shortest bond (to O)", "isotope": "209Bi", "quadrupole_coupling_size_MHz": 345, "highest_NQR_line_MHz": 55.8}, "Bi3": {"Vzz_1e21_V_per_m2": -34.7, "asymmetry": 0.55, "Vzz_axis": "at 21° to its shortest bond (to O)", "isotope": "209Bi", "quadrupole_coupling_size_MHz": 354, "highest_NQR_line_MHz": 57.6}, "Nb1": {"Vzz_1e21_V_per_m2": 4.56, "asymmetry": 0.72, "isotope": "93Nb", "quadrupole_coupling_size_MHz": 35.3, "highest_NQR_line_MHz": 5.63}, "Nb2": {"Vzz_1e21_V_per_m2": 3.08, "asymmetry": 0.39, "isotope": "93Nb", "quadrupole_coupling_size_MHz": 23.8, "highest_NQR_line_MHz": 3.92}, "O1": {"Vzz_1e21_V_per_m2": 4.78, "asymmetry": 0.15, "isotope": "17O", "quadrupole_coupling_size_MHz": 2.96, "highest_NQR_line_MHz": 0.883}, "O2": {"Vzz_1e21_V_per_m2": -2.64, "asymmetry": 0.56, "isotope": "17O", "quadrupole_coupling_size_MHz": 1.63, "highest_NQR_line_MHz": 0.465}, "O3": {"Vzz_1e21_V_per_m2": -2.69, "asymmetry": 0.52, "isotope": "17O", "quadrupole_coupling_size_MHz": 1.67, "highest_NQR_line_MHz": 0.477}, "O4": {"Vzz_1e21_V_per_m2": -4.14, "asymmetry": 0.08, "isotope": "17O", "quadrupole_coupling_size_MHz": 2.56, "highest_NQR_line_MHz": 0.768}, "O5": {"Vzz_1e21_V_per_m2": -5.28, "asymmetry": 0.39, "isotope": "17O", "quadrupole_coupling_size_MHz": 3.27, "highest_NQR_line_MHz": 0.953}, "O6": {"Vzz_1e21_V_per_m2": -5.99, "asymmetry": 0.75, "isotope": "17O", "quadrupole_coupling_size_MHz": 3.71, "highest_NQR_line_MHz": 1.02}, "O7": {"Vzz_1e21_V_per_m2": 3.59, "asymmetry": 0.71, "isotope": "17O", "quadrupole_coupling_size_MHz": 2.22, "highest_NQR_line_MHz": 0.616}, "O8": {"Vzz_1e21_V_per_m2": 1.13, "asymmetry": 0.62, "isotope": "17O", "quadrupole_coupling_size_MHz": 0.698, "highest_NQR_line_MHz": 0.197}}}, "structure": {"cell": {"a": 21.429, "b": 5.459, "c": 5.53}, "sites": [["Bi", "2a", 0, 0, 0], ["Bi", "4c", 0.257, 0.0097, 0.0581], ["Bi", "4c", 0.3765, 0.5207, 1.0155], ["Nb", "2b", 0.5, 0, 0.0751], ["Nb", "4c", 0.1093, 0.0004, 0.5808], ["O", "2a", 0, 0, 0.6177], ["O", "4c", 0.0885, 0.2447, 0.8528], ["O", "4c", 0.0904, 0.7288, 0.3682], ["O", "4c", 0.1919, 0.0082, 0.5864], ["O", "4c", 0.3063, 0.7495, 0.3251], ["O", "4c", 0.3084, 0.2444, 0.3134], ["O", "4c", 0.4117, 0.5922, 0.6356], ["O", "4c", 0.4804, 0.2459, 0.3635]], "relaxed_in": "r²SCAN+rVV10", "starting_structure": "a calculated one from the Alexandria database"}, "ground_state": {"method": "r²SCAN+rVV10", "program": "dft", "energy_above_hull_meV_per_atom": 14, "magnetic_order": "none"}, "notes_on_the_results": {"notes": ["By Löwdin's projections, Bi1's p orbital along the axis of Vzz holds 0.64 electrons, and the two across it 0.48 each on average; Bi2's p orbital along the axis of Vzz holds 0.68 electrons, and the two across it 0.52 each on average; Bi3's p orbital along the axis of Vzz holds 0.59 electrons, and the two across it 0.50 each on average. These counts move charge from anions to cations, so they compare only between sites with like neighbours, and to about 0.03 electron. In our tests an imbalance of under 0.2 electron followed the gradient poorly."]}, "run_times": {"this_property": ["r²SCAN+rVV10 single point with electric field gradients (46 atoms, 64 k-points, 800 eV cutoff): 2.2 min on 16 vCPUs (AMD EPYC).", "r²SCAN+rVV10 single point (46 atoms, 64 k-points): 60 s on 16 vCPUs (AMD EPYC).", "Together these used 51 vCPU-minutes."]}}